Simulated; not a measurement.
{"formula": "MoZn2Al", "space_group": "P4/mmm", "property": "magnetic ground state among collinear orders", "method": {"name": "r²SCAN", "program": "dft", "known_error": "On metals with no moment on V to Ni or in an f shell in our tests, it told rightly whether a magnet has a net moment or is an antiferromagnet in 4 of 7, gave moments to 7 of 18 that have no magnetic order, and made weak magnets' moments several times too large. Its competing phases and elements may have used any of our builds. Put on one zero, their energies agreed within 0.13 meV per atom in nine of ten, but about one magnetic run in fifty ended in another state."}, "notes": ["The moments are spins alone, and a site's is that within a sphere whose radius is about 0.4 of its atom's shortest bond.", "The polarisation is averaged over about 0.1 eV."], "caution": "Some of these results are doubtful; see the notes after them.", "values": {"magnetic_order": "ferromagnetic", "kind_of_order_is_decided_in_this_method": false, "net_moment_μB_per_formula_unit": 0.46, "magnetisation_T": 0.095, "site_moments_μB": {"Mo": 0.37}, "spin_polarisation_at_fermi_level_percent": 38, "list_of_orders": [{"order": "parallel spins", "energy_meV_per_magnetic_atom": 0}, {"order": "spins opposed in half of the Mo–Mo pairs at 3.76 Å", "energy_meV_per_magnetic_atom": 0.9}, {"order": "spins opposed in all of the Mo–Mo pairs at 3.76 Å", "energy_meV_per_magnetic_atom": 4.7}, {"order": "no moments", "energy_meV_per_magnetic_atom": 18.0}]}, "structure": {"cell": {"a": 3.764, "c": 4.023}, "sites": [["Mo", "1a", 0, 0, 0], ["Zn", "2e", 0, 0.5, 0.5], ["Al", "1c", 0.5, 0.5, 0]], "relaxed_in": "r²SCAN", "starting_structure": "a calculated one from the Alexandria database"}, "ground_state": {"method": "r²SCAN", "program": "dft", "energy_above_hull_meV_per_atom": 75}, "notes_on_the_results": {"notes": ["By their coarse meshes of k-points, the list's energies can be several meV off.", "The magnetic order is undecided, since the lowest states are too close to rank with confidence. One of them has opposed spins and no net moment, and the values are for another. DFT often gives a metal weak moments that the real one lacks, so this one's may not be real.", "This is the lowest state found from eight collinear starts. The list's distances and energies, per Mo, are from rougher runs with fewer k-points, on the structure relaxed from parallel spins. With the two compared states relaxed and with the full k-points, the best other state lies 0.9 meV per Mo higher."]}}